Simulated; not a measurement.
{"formula": "BiSbF8", "space_group": "P2_1/m", "property": "effective masses", "method": {"name": "r²SCAN+rVV10 without spin–orbit coupling or phonons, as the bare bands' conductivity masses, averaged over each edge's carriers at 300 K", "program": "The DFT code and BoltzTraP2 26.3.1"}, "notes": ["The layers lie in the bc plane.", "A carrier's mass is the harmonic mean over directions.", "The distance to the next band is the least at one k-point, among the states within 0.1 eV of the edge.", "Spin–orbit coupling on its heavy atoms can change the masses markedly.", "Values are capped at 50 mₑ. A heavier mass is only rough, and the interpolation's noise can make it far too light.", "Coordinates of k are in the reciprocal axes of the conventional cell.", "The remaining notes are on the crystal's structure and ground state.", "Without spin–orbit coupling, the gap in r²SCAN+rVV10 of a compound of Pb, Bi or Po can be far wider than the real one, as it is in PbTe and Bi₂Te₃.", "With spin–orbit coupling a gap in r²SCAN+rVV10 is usually too narrow, so it needn't be nearer the real one than the gap without."], "caution": "Some of these results are doubtful; see the notes after them.", "structure": {"cell": {"a": 6.265, "b": 6.631, "c": 7.128, "beta": 105.08}, "sites": [["Bi", "2e", 0.0764, 0.25, 0.4198], ["Sb", "2e", 0.6901, 0.25, 0.8118], ["F", "2e", 0.446, 0.25, 0.9137], ["F", "2e", 0.506, 0.25, 0.5545], ["F", "2e", 0.8831, 0.25, 0.068], ["F", "2e", 0.9546, 0.25, 0.7208], ["F", "4f", 0.1954, 0.5309, 0.6088], ["F", "4f", 0.2868, 0.0341, 0.1986]], "relaxed_in": "r²SCAN+rVV10", "starting_structure": "a guess, made by putting other elements into another crystal's structure, and relaxing or resizing it with learned potentials"}, "values": {"electron_mass_mₑ": 0.87, "electron_masses_by_direction_mₑ": {"at 2° from c": 0.59, "along b": 1.0, "at 2° from the normal to the bc plane": 1.3}, "electron_mass_within_layers_mₑ": 0.75, "electron_density_of_states_mass_mₑ": 0.89, "effective_density_of_conduction_states_at_300_K_per_cm3": 2.1e+19, "conduction_bottom_at": "zone-boundary point k = (0, 0, 0.5)", "distance_to_the_next_conduction_band_eV": 0.67, "hole_mass_mₑ": 5.5, "hole_masses_by_direction_mₑ": {"along b": 2.4, "along c": 8.3, "normal to the bc plane": "over 50"}, "hole_mass_within_layers_mₑ": 3.8, "hole_density_of_states_mass_mₑ": 6.5, "effective_density_of_valence_states_at_300_K_per_cm3": 4.1e+20, "valence_top_at": "Γ", "distance_to_the_next_valence_band_eV": 0.7}, "ground_state": {"method": "r²SCAN+rVV10", "program": "dft", "energy_above_hull_meV_per_atom": 0, "magnetic_order": "none"}, "notes_on_the_results": {"notes": ["Holes, whose edge lies at Γ: 2.44 mₑ along b, 8.31 along c and 67 normal to the bc plane, with a harmonic mean of 5.50. Within the layers the mass runs from 2.44 mₑ along b to 8.31 along c, with a harmonic mean of 3.77. Their density-of-states mass, with all bands and valleys, is 6.46 mₑ. At the edge's own wavevector, the next band lies 1.12 eV lower. Among the states within 0.1 eV of the edge, that vertical distance falls to about 0.70 eV.", "The remaining notes are on the crystal's structure and ground state.", "The crystal's relaxation began in space group P-1 with 20 atoms in the primitive cell, and ended within 0.03 Å of the higher symmetry of space group P2_1/m.", "An estimate puts this formula's other structure higher. It rests on a stored DFT result in the DFT code's r²SCAN+D4, shifted by a fit to the scale of the DFT code's r²SCAN+rVV10. Only the shift depends on a structure that a learned potential relaxed."], "on_the_method": {"known_error": "We have no test on bands as narrow as its holes', whose masses depend strongly on the functional, and whose real carriers often hop as small polarons."}}, "run_times": {"this_property": ["r²SCAN+rVV10 single point with band energies, 5 runs (20 atoms, 36 k-points): from 18 s (bands at 300 k-points) to 21 s (bands at 100 k-points) on 16 vCPUs (AMD EPYC), summing to 95 s.", "BoltzTraP2, band interpolation and Boltzmann transport (20 atoms, 3 bands, 625 irreducible k-points): 10 s on 4 vCPUs (Intel Xeon).", "Together these used 26 vCPU-minutes."]}}